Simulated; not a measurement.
{"formula": "Mg2C", "space_group": "Fm-3m", "property": "point defect", "of": {"defect": "Al on C's site"}, "method": {"name": "DD-RSH-CAM supercell at one k-point, with the atoms held where r²SCAN left them after a search in PBEsol, and corrected for its size", "program": "VASP 6.6.1, with our DFT code for the band gap and the permittivities, and pydefect 0.10.1 for the correction", "known_error": "Four deep acceptors' levels were 0.4 to 1.2 eV deeper than measured."}, "notes": ["Each charge's spin was chosen at a k-point that splits degenerate levels, and in PBEsol unless another came close there, so a higher one may be the true one. Only the nearest neighbours are listed, so longer bonds may be left out.", "The remaining notes are on the crystal's structure and ground state.", "The gap in r²SCAN is typically 20 to 30% too narrow, by our tests."], "values": {"host_band_gap_eV": 1.55, "stable_charges": [2, 1, 0, -1], "transition_levels": [{"charges": "+2/+1", "above_valence_band_eV": 0.48, "below_conduction_band_eV": 1.06}, {"charges": "+1/0", "above_valence_band_eV": 0.83, "below_conduction_band_eV": 0.72}, {"charges": "0/-1", "above_valence_band_eV": 1.12, "below_conduction_band_eV": 0.43}]}, "structure": {"cell": {"a": 5.422}, "sites": [["Mg", "8c", 0.25, 0.25, 0.25], ["C", "4a", 0, 0, 0]], "relaxed_in": "r²SCAN", "starting_structure": "a calculated one from the Materials Cloud three-dimensional crystals database, as copied in the data set Massive Atomic Diversity"}, "ground_state": {"method": "r²SCAN", "program": "our DFT code", "energy_above_hull_meV_per_atom": 161, "magnetic_order": "none"}, "notes_on_the_results": {"notes": ["Charges from +3 to −1 were calculated, in a supercell of 60 atoms whose images lie 10.1 Å apart. There, at one mean-value k-point, away from Γ, VASP relaxed 16 defect structures with PBEsol, and then, with r²SCAN, the best at each charge that the defect held. A relaxation stops, often at its first step in the second functional, once it is predicted to gain under 4 meV more in the first or 8 meV in the second, and that gain is counted. One that runs out of steps may have up to 50 meV left. The size correction (after Kumagai and Oba) uses a static permittivity of 15.1.", "VASP then ran DD-RSH-CAM on five of the defect's structures and on the perfect cell, with the atoms held. Those are the states that were stable in r²SCAN or might become so, and the hybrid hasn't tested any other charge. The valence-band top is the perfect cell's highest level, moved by r²SCAN's step from its k-point to the true top, and the gap of 1.5 eV is DD-RSH-CAM's by our DFT code. DD-RSH-CAM's share of exact exchange falls from 100% at short range to 13% at long range, which is the inverse of the crystal's electronic permittivity, and is half way between at 0.4 Å.", "As the Fermi level rises through the gap, the defect's charge goes from +2 to +1, then 0, then −1. (+2/+1) lies 0.48 eV above the valence-band top and 1.06 eV below the conduction-band bottom. (+1/0) lies 0.83 eV above the valence-band top and 0.72 eV below the conduction-band bottom. (0/−1) lies 1.12 eV above the valence-band top and 0.43 eV below the conduction-band bottom.", "Counting from the valence-band top, the study from r²SCAN's energies, in HSE06's gap of 1.4 eV, has (+2/+1) at 0.48 eV; (+1/0) at 0.83 eV; (0/−1) at 1.16 eV. That puts (+2/+1) 0.92 eV, (+1/0) 0.57 eV and (0/−1) 0.24 eV below HSE06's conduction-band bottom.", "At a charge of −1, it has 8 Mg at 2.50 Å, where C had 8 Mg at 2.35 Å. At a charge of 0, with one unpaired electron, it has 8 Mg at 2.54 Å, where C had 8 Mg at 2.35 Å. At a charge of +1, with two unpaired electrons, it has 8 Mg at 2.57 Å, where C had 8 Mg at 2.35 Å. At a charge of +2, with three unpaired electrons, it has 8 Mg at 2.60 Å, where C had 8 Mg at 2.35 Å."]}, "run_times": {"this_property": ["Our DFT code, r²SCAN DFPT permittivity and Born charges with their ground state (3 atoms, 7×7×7 k-mesh, further k-points of its own for the field's response): 6 s on 4 vCPUs (Intel Xeon 6975P-C).", "Our DFT code, RPA@r²SCAN dielectric matrix at one q-point with its ground state (3 atoms, 2×2×2 k-mesh, 358 empty bands, 150 eV screening cutoff): 2 s on 4 vCPUs (AMD EPYC).", "Our DFT code, DD-RSH-CAM single point (3 atoms, 7×7×7 k-mesh): 6 s on 16 vCPUs (AMD EPYC).", "Our DFT code, DD-RSH-CAM's screened stand-in single point with band energies (3 atoms, 7×7×7 k-mesh, bands at 3 k-points): 13 s on 16 vCPUs (AMD EPYC).", "Our DFT code, r²SCAN single point (3 atoms, 6×6×6 k-mesh): 4 s on 4 vCPUs (AMD EPYC).", "Our DFT code, HSE06 single point with band energies, 2 runs (3 atoms, 7×7×7 k-mesh): 7 s (bands at 1 k-point) and 10 s (bands at 3 k-points) on 16 vCPUs (AMD EPYC).", "Our DFT code, r²SCAN single point with band energies (3 atoms, 432 k-points, bands at 4 k-points): 4 s on 4 vCPUs (AMD EPYC).", "Our DFT code, r²SCAN DFPT Γ-point phonons, permittivity and Born charges with their ground state (3 atoms, 7×7×7 k-mesh, further k-points of its own for the field's response): 9 s on 4 vCPUs (AMD EPYC).", "pydefect, finite-size charge corrections, 22 runs: 2 to 3 s each on 4 vCPUs, summing to 50 s.", "Its runs, timed or not, include those on the perfect crystal, and the semilocal search for the defect's structures."]}}